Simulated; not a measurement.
{"material": "amorphous Mg₃₈Al₃₁Si₂₀Na₁₁ oxide", "nominal_atomic_percent": {"Al": 13.48, "Mg": 16.52, "Na": 4.78, "O": 56.52, "Si": 8.7}, "how_its_cells_were_made": "The learned potential PET-MAD-S 1.6 cooled 6 melts of about 99 atoms (starting temperature 3600 to 4100 K) at 79 to 91 K/ps, with its pressure corrected to DFT's, to 45% of their starting temperature, and then to 300 K in a few ps. VASP, in r²SCAN+rVV10 without spin, then relaxed each glass's atoms and volume at 0 K. Springs kept the hot anions from pairing. So fast a quench leaves more disorder than a real glass has, and the composition may really crystallise or unmix.", "cell": "Number 3 of 6. One cell's values scatter about the glass's.", "atoms_in_the_cell": {"Al": 13, "Mg": 16, "Na": 5, "O": 56, "Si": 9}, "structure": {"method": "A learned potential's quench, last relaxed in r²SCAN+rVV10 by our DFT code.", "cubic_cell_side_angstrom": 10.658, "positions_angstrom": {"Al": [[8.07, 8.14, 1.99], [2.98, 3.32, 10.14], [8.12, 7.92, 5.1], [2.24, 4.45, 7.33], [9.46, 0.89, 2.66], [4.03, 10.29, 3.82], [9.46, 4.65, 0.21], [2.39, 9.29, 9.84], [0.43, 9.98, 8.42], [10.38, 3.68, 2.93], [0.23, 2.61, 8.68], [2.66, 7.61, 3.45], [1.5, 5.57, 1.28]], "Mg": [[5.43, 4.04, 8.2], [1.5, 0.29, 4.36], [3.9, 10.03, 7.21], [5.16, 0.92, 9.72], [2.42, 4.68, 4.2], [1.26, 6.69, 9.23], [9.45, 0.07, 5.89], [9.6, 7.79, 10.4], [7.38, 5.14, 1.77], [0.36, 1.36, 0.43], [4.27, 6.3, 6.21], [8.32, 9.23, 7.95], [5.56, 7.36, 3.43], [4.02, 6.38, 0.66], [7.12, 6.26, 9.78], [7.92, 2.7, 9.61]], "Na": [[7.71, 3.97, 5.21], [6.06, 1.95, 2.0], [4.23, 2.27, 5.43], [10.53, 5.87, 5.75], [1.5, 8.1, 6.36]], "O": [[8.48, 9.39, 9.86], [7.31, 9.63, 1.52], [7.72, 4.49, 10.44], [0.34, 1.33, 5.58], [0.13, 5.89, 0.09], [4.33, 9.55, 9.46], [5.37, 7.04, 9.96], [8.11, 0.46, 7.41], [2.47, 6.9, 1.88], [6.71, 1.65, 5.57], [7.12, 1.04, 10.36], [2.83, 0.6, 2.88], [9.86, 8.34, 2.07], [5.59, 0.32, 3.7], [1.41, 5.95, 7.5], [9.87, 7.94, 4.72], [3.94, 4.55, 7.05], [4.58, 2.94, 9.61], [1.14, 4.67, 2.73], [2.73, 4.92, 0.18], [2.16, 9.9, 8.14], [1.86, 3.32, 8.69], [2.95, 7.55, 9.78], [7.42, 7.59, 3.5], [6.65, 3.96, 3.16], [2.68, 6.52, 4.82], [1.42, 8.82, 3.74], [7.28, 8.09, 6.71], [8.36, 6.11, 5.87], [0.05, 2.06, 2.42], [0.59, 8.6, 9.62], [2.23, 2.17, 0.62], [1.66, 3.66, 5.78], [4.03, 3.81, 3.67], [6.94, 2.79, 7.91], [9.98, 3.67, 4.64], [10.21, 10.38, 3.74], [0.21, 0.93, 9.1], [10.14, 9.41, 7.11], [4.13, 8.59, 3.42], [4.51, 0.81, 0.89], [5.29, 5.85, 2.13], [9.34, 0.46, 0.96], [7.83, 9.9, 4.93], [6.52, 5.67, 7.86], [7.97, 1.36, 3.36], [3.25, 10.56, 5.37], [4.32, 7.9, 7.44], [10.16, 3.2, 7.22], [2.04, 10.33, 0.55], [5.44, 5.85, 4.69], [8.02, 6.88, 0.8], [9.22, 4.46, 1.93], [9.96, 3.13, 10.08], [8.63, 6.94, 8.59], [5.37, 0.67, 7.66]], "Si": [[7.71, 6.57, 7.27], [10.48, 8.77, 3.49], [2.98, 0.82, 1.25], [4.41, 7.96, 9.06], [5.29, 4.77, 3.46], [7.02, 0.54, 4.37], [0.18, 2.91, 5.79], [6.78, 1.34, 7.2], [7.99, 10.46, 0.29]]}}, "density": {"method": "The volume that VASP's r²SCAN+rVV10 gave after the learned potential's quench.", "known_error": "It was 4% from the measured density (root mean square) in 45 oxide glasses and dense films.", "g_per_cm3": 2.75}, "thermal_conductivity": {"method": "Calculated by the harmonic theory of Allen and Feldman, in r²SCAN+rVV10 without spin, by our plane-wave PAW DFT code. That relaxed the cell's atoms again at its volume, to 0.003 eV/Å, and found its force constants by perturbation theory, at 500 eV and Γ. They were interpolated to 4×4×4 wavevectors, with the long-ranged forces of the Born charges. A mode's diffusivity sums its couplings to the others by the heat flux, and we gave that sum's delta function a Gaussian's standard deviation of 1.3 meV, which is four spacings of the lower half of the modes. The modes have Bose–Einstein statistics, and the structure is frozen at every temperature. Anharmonicity, the long free paths of sound waves, any electrons' heat and a film's interfaces are left out.", "known_error": "It usually reads low, and it failed its check on films. For about 55 bulk oxide glasses at room temperature, it gave a median 0.8 of the measured value, and 0.65 to 1.1 for eight in ten. About a quarter of those were measured as diffusivities, which we multiplied by our own heat capacities. For 19 oxide and nitride films the median was 0.8 too, but that range was 0.5 to 1.6, and it predicted the changes between one laboratory's films no better than assuming none. In–Zn and In–Ga–Zn oxides read 0.45 to 0.75, and no oxide of Hf or Zr could be checked. Other temperatures are nearly unchecked, and the cold values can be much lower still, as Si₃N₄'s was at 100 K.", "at_300_k_w_per_m_k": 1.1, "along_x_y_and_z_at_300_k_w_per_m_k": [1.08, 1.02, 1.21], "by_temperature_w_per_m_k": {"100 K": 0.523, "150 K": 0.758, "200 K": 0.917, "250 K": 1.03, "300 K": 1.1, "400 K": 1.2, "500 K": 1.25, "600 K": 1.29}}, "dielectric_response": {"method": "Perturbation theory in r²SCAN+rVV10 by our DFT code, on a shifted 2×2×2 mesh, with the ions' part from the harmonic modes at Γ. One soft mode can dominate that part in a cell.", "known_error": "These weren't themselves checked against measurements. In 356 oxide cells both constants were a median 2% above those of a method in VASP, whose static constant erred by about 25% against measured oxides. That one was 1.6 to 1.8 times too high for five of nine films with much La or Zr, and only 0.4 to 0.6 of the four highest measured constants, those of Nb₂O₅, SrTa₂O₆, LaLuO₃ and a bismuth borate.", "electronic_dielectric_constant": 2.55, "static_dielectric_constant": 7.6, "mean_born_charges_e": {"Al": 2.53, "Mg": 1.96, "Na": 1.12, "O": -1.71, "Si": 2.86}}, "run_times": ["r²SCAN+rVV10 relaxation, perturbation theory with a field and Allen–Feldman sums in our DFT code (99 atoms): 422 s on 16 vCPUs (AMD EPYC)."]}